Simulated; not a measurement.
{"material": "amorphous SiO₂/largely crystalline HfO₂ with an oxide layer of 75% Pr and 25% P", "family": "dipole layers between amorphous silica and largely crystalline hafnia", "design": {"dopant": "Pr", "codopant": "P", "share": 25}, "added_cations_1e14_per_cm2": {"P": 1.81, "Pr": 5.44}, "method": "Learned potentials made this structure. NEP89 quenched the two films, and PET-MAD relaxed them, and then, with every mass set to 25 u, melted the middle of the stack at 5000 K, held it at 3200 K for 4.5 ps, cooled it to 1400 K in 9 ps and then to 100 K, and relaxed it. r²SCAN in our DFT code at 500 eV (PAW, Γ point, dipole correction) then relaxed it for up to 12 steps, towards 0.12 eV/Å. Atoms tagged 0 stayed where the potentials put them, and those tagged 2 moved as one body. The undoped stacks' and crystalline oxides' values were calculated beforehand in our DFT code, with the same PAW files. A threshold shift is the vacuum step of a blank, which is the same stack with a layer of HfO₂, less this stack's. The learned potential is poor for open 4f shells, so it melted La in place of Pr, and only the DFT relaxation tells the two apart. There Pr is trivalent, with its 4f electrons held in the core, so their levels are left out of the gap. In trials with P alone, no chain of bonds joined the silica to the hafnia in 3 of 16 cells. The shift of such a cell is that of two separate faces with the oxide between them, and not of a bonded gate stack.", "check_against_measurements": "This method missed its check: for six elements, differences between mean shifts were 0.32 V off, where 0.25 was allowed and predicting no change gives 0.44. That supports a large change's direction, and not its size. The other quantities are unchecked. No measured shift was compared for P. No measured shift was compared for Pr.", "limits": "There is no silicon channel, gate metal or fixed charge, and the layer was put at the interface by hand. The potentials have no explicit long-range electrostatics. PET-MAD's energies favour large dipoles more than r²SCAN's do, so it probably exaggerates differences between layers. The slab's free faces can set its gap. The melt's height is fixed by an assumed volume for each oxide, which the added thickness mostly repeats.", "note": "This is one small glass. Its step scatters from glass to glass by 0.6 to 1.2 V, depending on the layer, so only the mean of many is a prediction. A state's shares are as our DFT code divides it among the atoms, and another division would give other shares.", "caution": "Some of these results are doubtful; see the notes after them.", "zero_of_the_shifts": "The blank only adds HfO₂ to HfO₂, which should shift nothing, yet its vacuum step lies 0.26 ± 0.05 V from that of the stack with no layer, for an unknown cause. So the zero of these shifts is unsure by about that much, and those from the blank were mostly more negative than the measured ones.", "threshold_shift_of_all_cells_V": {"mean": -0.484, "standard_error": 0.085, "cells": 127, "mean_from_the_stack_with_no_layer": -0.223}, "r2SCAN": {"vacuum_step_hafnia_less_silica_eV": -0.957, "slab_gap_eV": 4.385, "highest_filled_state_shares": {"O": 0.94, "Si": 0.0, "Hf": 0.01, "P": 0.01, "Pr": 0.04}, "lowest_empty_state_shares": {"O": 0.43, "Si": 0.02, "Hf": 0.35, "P": 0.0, "Pr": 0.2}, "threshold_shift_V": -0.904, "largest_force_left_eV_per_angstrom": 0.361, "dopants": {"P": {"effective_coordination_number": 3.94, "oxygen_bond_angstrom": 1.538, "share_of_its_oxygens_on_Si": 0.0, "share_of_its_oxygens_on_Hf": 0.5}, "Pr": {"effective_coordination_number": 4.85, "oxygen_bond_angstrom": 2.38, "share_of_its_oxygens_on_Si": 0.22, "share_of_its_oxygens_on_Hf": 0.61}}, "Si_O_Si_bridges": 45, "oxygens_on_one_Si": 6, "O_O_bonds": 0}, "structure_from_the_learned_potentials": {"cell_angstrom": [10.5, 10.5, 30.0], "elements": "O O O O Si O Si O O O O O Si O O Si Si Si O Si Si O O O Si O Si O O Si O O O Si O O O O O Si Si O O Si O O O O O Si Si O O O O O O Si Si O Si O O O Si Si O O Si O O Si O Hf Hf O O O O O O O O O O O O Hf O O Hf Hf O O O Hf Hf O O Hf O Hf Hf O Hf Hf Hf Hf O O Hf O Hf O O O O O O O O O O Hf O O O O Hf Hf Hf Hf O O O O Hf O Hf O O Hf O O P O O O O Pr O P O Pr O O Pr Pr O O O O Pr O Pr O", "tags": "0100111100100001010001101111000100100000111011001000101111110001101011012121122222111221122212221112111211211122221211112111212221121222222121111111111111111111111111", "positions_angstrom": [[7.958, 3.794, 7.782], [6.028, 8.46, 10.197], [5.118, 6.359, 5.482], [9.864, 5.05, 6.231], [2.859, 9.801, 9.596], [0.583, 2.907, 9.728], [3.002, 3.411, 11.484], [6.866, 2.063, 12.019], [9.252, 0.925, 7.933], [0.346, 1.408, 5.8], [1.962, 2.09, 11.728], [6.62, 9.999, 7.796], [1.799, 3.466, 8.744], [5.679, 4.941, 7.57], [5.818, 0.955, 5.623], [10.497, 7.338, 12.298], [1.825, 1.175, 6.478], [5.896, 8.406, 11.808], [1.164, 7.209, 6.689], [4.845, 2.131, 6.173], [5.746, 4.946, 5.938], [6.372, 3.547, 9.837], [8.679, 0.357, 12.858], [1.703, 10.051, 6.483], [1.05, 1.526, 10.441], [2.361, 3.686, 15.9], [7.867, 6.108, 11.792], [7.013, 4.73, 12.004], [5.318, 7.782, 7.811], [0.31, 5.913, 7.263], [3.46, 8.271, 6.137], [2.568, 4.481, 12.575], [8.858, 8.914, 8.962], [5.643, 9.071, 8.745], [4.426, 7.884, 12.403], [2.117, 8.838, 8.562], [7.311, 4.863, 5.473], [4.976, 3.59, 5.421], [1.847, 2.175, 7.766], [2.095, 8.552, 6.963], [9.271, 7.443, 9.54], [2.509, 9.145, 13.703], [7.769, 0.364, 10.284], [9.296, 1.217, 6.304], [9.382, 6.098, 12.47], [2.981, 3.745, 9.837], [4.357, 10.012, 9.063], [9.771, 6.56, 8.288], [8.108, 6.514, 10.224], [6.4, 3.652, 8.254], [5.002, 7.804, 6.211], [8.697, 2.614, 5.728], [10.328, 7.775, 10.737], [8.28, 0.032, 5.754], [10.306, 0.463, 10.344], [6.267, 9.917, 12.351], [4.625, 3.248, 11.786], [9.057, 0.041, 9.323], [7.435, 0.556, 11.879], [1.661, 7.11, 12.383], [6.719, 10.214, 6.158], [3.318, 1.574, 5.9], [5.481, 2.404, 7.684], [0.806, 9.422, 15.695], [2.197, 8.666, 15.281], [8.514, 4.124, 6.285], [2.233, 0.745, 9.669], [6.064, 8.851, 5.534], [6.202, 3.407, 11.425], [6.96, 7.335, 12.398], [1.253, 4.799, 7.995], [2.812, 8.288, 12.371], [6.348, 2.476, 22.755], [8.811, 9.498, 20.392], [7.813, 2.474, 24.147], [10.26, 1.389, 15.295], [2.344, 6.303, 18.726], [1.095, 5.977, 22.758], [1.095, 9.481, 22.754], [1.098, 2.48, 22.764], [9.071, 9.49, 22.557], [3.859, 7.73, 24.514], [4.918, 2.39, 19.1], [10.158, 4.221, 20.897], [2.482, 7.712, 20.829], [6.665, 4.222, 24.577], [3.822, 9.491, 22.558], [9.612, 10.138, 14.474], [5.012, 4.225, 20.889], [3.857, 4.228, 24.524], [5.235, 7.725, 23.048], [7.817, 5.974, 24.146], [7.399, 9.54, 18.887], [1.42, 7.729, 24.567], [9.073, 2.478, 22.565], [5.229, 0.727, 23.047], [6.074, 4.088, 18.895], [4.919, 9.501, 18.906], [6.381, 7.545, 17.077], [10.479, 0.73, 23.049], [10.19, 9.456, 18.919], [6.141, 7.865, 19.166], [3.582, 9.504, 20.449], [6.67, 7.725, 24.573], [3.618, 5.952, 20.37], [6.243, 0.737, 19.229], [7.818, 9.478, 24.144], [3.629, 2.512, 20.559], [10.22, 0.75, 20.871], [7.73, 4.476, 20.074], [2.567, 5.977, 24.144], [6.344, 9.476, 22.758], [2.566, 2.478, 24.152], [9.105, 4.229, 24.521], [2.559, 4.123, 20.142], [1.413, 0.727, 24.576], [10.136, 2.336, 18.754], [7.737, 0.815, 20.631], [10.248, 7.746, 20.943], [7.757, 7.528, 20.326], [9.104, 0.726, 24.522], [10.102, 6.418, 18.675], [4.978, 7.78, 20.866], [9.099, 5.937, 20.416], [6.662, 0.727, 24.573], [5.249, 3.387, 16.898], [3.855, 0.73, 24.52], [1.417, 4.231, 24.579], [10.482, 7.73, 23.045], [8.89, 2.562, 20.33], [1.09, 7.78, 19.369], [10.481, 4.226, 23.053], [7.469, 2.446, 18.685], [9.072, 5.98, 22.561], [9.109, 7.731, 24.514], [3.825, 5.974, 22.561], [2.566, 9.481, 24.142], [3.822, 2.482, 22.566], [5.229, 4.223, 23.052], [1.981, 1.724, 17.85], [6.346, 5.973, 22.762], [0.948, 0.622, 19.178], [4.993, 0.639, 20.929], [5.393, 5.899, 15.485], [5.681, 2.163, 16.117], [10.207, 4.717, 16.426], [7.131, 5.151, 17.326], [2.438, 0.852, 20.547], [3.478, 9.342, 15.998], [3.252, 5.19, 14.596], [2.176, 9.435, 18.925], [6.653, 6.193, 16.274], [6.987, 2.404, 15.359], [5.823, 9.526, 15.678], [5.979, 0.91, 17.077], [4.617, 1.577, 15.173], [1.41, 4.188, 18.015], [9.953, 6.885, 16.143], [1.928, 7.065, 15.432], [10.114, 8.352, 13.487], [8.123, 9.573, 15.512], [7.839, 6.472, 15.353], [2.211, 1.367, 15.662], [2.698, 9.172, 11.058], [8.928, 2.828, 16.556], [5.158, 5.972, 18.989]]}, "structure_after_r2SCAN": {"cell_angstrom": [10.5, 10.5, 30.0], "elements": "O O O O Si O Si O O O O O Si O O Si Si Si O Si Si O O O Si O Si O O Si O O O Si O O O O O Si Si O O Si O O O O O Si Si O O O O O O Si Si O Si O O O Si Si O O Si O O Si O Hf Hf O O O O O O O O O O O O Hf O O Hf Hf O O O Hf Hf O O Hf O Hf Hf O Hf Hf Hf Hf O O Hf O Hf O O O O O O O O O O Hf O O O O Hf Hf Hf Hf O O O O Hf O Hf O O Hf O O P O O O O Pr O P O Pr O O Pr Pr O O O O Pr O Pr O", "tags": "0100111100100001010001101111000100100000111011001000101111110001101011012121122222111221122212221112111211211122221211112111212221121222222121111111111111111111111111", "positions_angstrom": [[7.958, 3.794, 7.782], [6.092, 8.479, 10.171], [5.118, 6.359, 5.482], [9.864, 5.05, 6.231], [2.856, 9.812, 9.578], [0.582, 2.903, 9.72], [3.013, 3.401, 11.468], [6.866, 2.064, 11.96], [9.252, 0.925, 7.933], [0.346, 1.408, 5.8], [1.977, 2.071, 11.706], [6.62, 9.999, 7.796], [1.799, 3.466, 8.744], [5.679, 4.941, 7.57], [5.818, 0.955, 5.623], [10.566, 7.347, 12.254], [1.825, 1.175, 6.478], [5.94, 8.404, 11.769], [1.164, 7.209, 6.689], [4.845, 2.131, 6.173], [5.746, 4.946, 5.938], [6.378, 3.586, 9.833], [8.696, 0.384, 12.806], [1.703, 10.051, 6.483], [1.054, 1.523, 10.435], [1.919, 3.852, 15.823], [7.912, 6.105, 11.811], [7.063, 4.727, 12.012], [5.318, 7.782, 7.811], [0.31, 5.913, 7.263], [3.46, 8.271, 6.137], [2.526, 4.477, 12.512], [8.858, 8.914, 8.962], [5.643, 9.071, 8.745], [4.475, 7.884, 12.324], [2.117, 8.838, 8.562], [7.311, 4.863, 5.473], [4.976, 3.59, 5.421], [1.847, 2.175, 7.766], [2.095, 8.552, 6.963], [9.284, 7.446, 9.537], [2.554, 9.15, 13.595], [7.761, 0.351, 10.26], [9.296, 1.217, 6.304], [9.436, 6.126, 12.493], [2.989, 3.731, 9.817], [4.357, 10.012, 9.063], [9.771, 6.56, 8.288], [8.155, 6.5, 10.241], [6.4, 3.652, 8.254], [5.002, 7.804, 6.211], [8.697, 2.614, 5.728], [10.382, 7.766, 10.696], [8.28, 0.032, 5.754], [10.307, 0.462, 10.338], [6.288, 9.911, 12.368], [4.634, 3.265, 11.757], [9.063, 0.037, 9.32], [7.44, 0.57, 11.848], [1.721, 7.072, 12.342], [6.719, 10.214, 6.158], [3.318, 1.574, 5.9], [5.481, 2.404, 7.684], [0.991, 9.756, 15.515], [2.214, 8.725, 15.171], [8.514, 4.124, 6.285], [2.222, 0.748, 9.637], [6.064, 8.851, 5.534], [6.21, 3.431, 11.422], [7.02, 7.367, 12.36], [1.253, 4.799, 7.995], [2.861, 8.27, 12.306], [5.931, 2.559, 22.221], [8.378, 9.556, 19.851], [7.396, 2.557, 23.614], [10.115, 1.489, 15.223], [1.947, 6.385, 18.268], [0.678, 6.06, 22.224], [0.678, 9.564, 22.221], [0.681, 2.563, 22.231], [8.654, 9.573, 22.024], [3.442, 7.813, 23.98], [4.525, 2.462, 18.57], [9.758, 4.307, 20.318], [2.07, 7.814, 20.338], [6.248, 4.305, 24.043], [3.405, 9.574, 22.025], [9.675, 10.196, 14.401], [4.614, 4.301, 20.331], [3.44, 4.311, 23.991], [4.818, 7.808, 22.515], [7.401, 6.056, 23.613], [6.996, 9.617, 18.324], [1.003, 7.812, 24.033], [8.656, 2.56, 22.032], [4.812, 0.81, 22.513], [5.66, 4.151, 18.41], [4.534, 9.581, 18.437], [6.266, 7.52, 16.614], [10.062, 0.812, 22.516], [9.796, 9.555, 18.445], [5.72, 7.938, 18.637], [3.185, 9.582, 19.958], [6.254, 7.807, 24.039], [3.237, 6.027, 19.867], [5.821, 0.805, 18.723], [7.401, 9.561, 23.61], [3.118, 2.536, 19.951], [9.775, 0.85, 20.385], [7.317, 4.553, 19.579], [2.15, 6.06, 23.61], [5.928, 9.559, 22.225], [2.149, 2.561, 23.618], [8.688, 4.311, 23.987], [2.14, 4.265, 19.827], [0.997, 0.81, 24.042], [9.708, 2.369, 18.248], [7.315, 0.876, 20.111], [9.833, 7.823, 20.42], [7.338, 7.614, 19.792], [8.688, 0.809, 23.988], [9.721, 6.506, 18.184], [4.579, 7.836, 20.352], [8.67, 6.033, 19.91], [6.245, 0.81, 24.039], [4.84, 3.376, 16.292], [3.439, 0.812, 23.987], [1.0, 4.314, 24.045], [10.066, 7.812, 22.511], [8.448, 2.638, 19.815], [0.715, 7.889, 18.88], [10.064, 4.309, 22.519], [7.06, 2.522, 18.178], [8.655, 6.062, 22.027], [8.693, 7.814, 23.98], [3.408, 6.057, 22.027], [2.15, 9.564, 23.608], [3.406, 2.564, 22.033], [4.813, 4.306, 22.518], [1.847, 2.06, 17.99], [5.929, 6.055, 22.228], [0.55, 0.721, 18.827], [4.559, 0.744, 20.397], [5.074, 5.979, 15.058], [5.304, 2.141, 15.55], [9.744, 4.768, 16.038], [6.775, 5.071, 16.809], [1.98, 0.826, 20.27], [3.629, 9.005, 15.839], [2.901, 5.353, 14.554], [1.784, 9.569, 18.432], [6.379, 6.164, 15.789], [6.621, 2.316, 14.804], [5.816, 9.506, 15.263], [5.61, 0.928, 16.558], [4.204, 1.55, 14.655], [0.795, 4.348, 17.831], [9.583, 6.958, 15.69], [1.606, 7.213, 15.301], [10.186, 8.399, 13.408], [8.241, 9.381, 15.352], [7.533, 6.35, 14.822], [2.024, 1.621, 15.684], [2.698, 9.157, 11.014], [8.494, 2.922, 16.122], [4.766, 6.053, 18.43]]}, "notes_on_the_results": {"known_limit": "Where our DFT code holds a lanthanide's 4f shell in the core, it uses pslibrary's PAW files with an added f projector. That projector was set by agreement with VASP, so a repeat in VASP isn't wholly independent. "}, "run_times": ["melt and quench of 2 cells with the learned potential PET-MAD, 64 runs (166 atoms): 2,110 to 5,185 s each on 4 vCPUs (AMD EPYC, Intel Xeon).", "r²SCAN relaxation in our DFT code, 127 runs (166 atoms): 153 to 1,042 s each on 16 vCPUs (AMD EPYC, Intel Xeon).", "HSE06 single point in our DFT code, 4 runs (166 atoms): 473 to 722 s each on 16 vCPUs (AMD EPYC)."]}